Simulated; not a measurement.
{"series": "Core levels after adsorption of the hydrogen halides on bare β-Si₃N₄(0001)", "what_changes": "the halogen", "about": "These values are gathered from the members' own records, and the series may have further members that aren't given here. A pair of members is compared in the methods that have both. The methods disagree on it if two put it in opposite orders, each by more than any stated margin, and it's otherwise too close to tell if one is within that margin. Signs are counted likewise. A percentage is null where the mean size is within the margin. Agreement between methods doesn't show that they're right.", "quantities": [{"quantity": "shift of the named atom's line from the free molecule's, in eV", "methods_and_checks": ["Plane-wave PAW DFT in VASP 6.6.1, as the difference of total energies with and without a core hole, corrected on a surface for the hole's periodic images. Each functional takes the same structure, which r²SCAN+rVV10 in our DFT code relaxed, mostly from a learned potential's proposal. Each element's binding energies are tied to one measured line, so the functionals' agreement on their size shows little, and it's their changes between members that test them. The runs have a frozen core, and on our test molecules r²SCAN's 2p shifts of Al, Si, P and S were on average 6 to 7% larger than all-electron PySCF's, by up to 0.6 eV, and some metals' were off by as large a share or more. A small shift whose initial- and final-state parts nearly cancel can be off by a larger one. A member with unlike atoms of an element gives the sort that its note names. Unless the quantity names an element, that atom can be of another element from one member to the next, as the one that binds comes first. Outside metals each face has its own zero, its vacuum level, so a change of binding energy between faces includes that of their potentials, and spectra wouldn't show it as it stands. Members can differ in their site and coverage, and their own records have the known errors."], "members": [{"member": "HCl", "note": "2p3/2 of Cl in HCl, bonded to H, and to Si of the surface; counted from free HCl's Cl bonded to H; its sort is unchecked against measurements", "r²SCAN": 0.35, "HSE06": 0.39, "PBEsol": 0.21}, {"member": "HBr", "note": "3d5/2 of Br in HBr, bonded to H, and to Si of the surface; counted from free HBr's Br bonded to H; its sort is unchecked against measurements", "r²SCAN": 0.11, "HSE06": 0.14, "PBEsol": -0.01}], "agreement": {"margin": 0.1, "all methods": {"on_each_member's_sign": {"agree": 1, "disagree": 0, "too_close_to_tell": 1}, "on_each_pair's_order": {"agree": 1, "disagree": 0}}, "HSE06 against r²SCAN": {"on_each_member's_sign": {"agree": 2, "disagree": 0}, "on_each_pair's_order": {"agree": 1, "disagree": 0}, "mean_difference": 0.035, "mean_absolute_difference_as_percent_of_the_mean_size": 15.2, "mean_absolute_difference_in_changes_between_members_as_percent_of_their_mean_size": 4.2}, "PBEsol against r²SCAN": {"on_each_member's_sign": {"agree": 1, "disagree": 0, "too_close_to_tell": 1}, "on_each_pair's_order": {"agree": 1, "disagree": 0}, "mean_difference": -0.13, "mean_absolute_difference_as_percent_of_the_mean_size": 56.5, "mean_absolute_difference_in_changes_between_members_as_percent_of_their_mean_size": 8.3}}}, {"quantity": "shift from the substrate's own line, of a surface atom that the species has changed, in eV", "methods_and_checks": ["Plane-wave PAW DFT in VASP 6.6.1, as the difference of total energies with and without a core hole, corrected on a surface for the hole's periodic images. Each functional takes the same structure, which r²SCAN+rVV10 in our DFT code relaxed, mostly from a learned potential's proposal. Each element's binding energies are tied to one measured line, so the functionals' agreement on their size shows little, and it's their changes between members that test them. The runs have a frozen core, and on our test molecules r²SCAN's 2p shifts of Al, Si, P and S were on average 6 to 7% larger than all-electron PySCF's, by up to 0.6 eV, and some metals' were off by as large a share or more. A small shift whose initial- and final-state parts nearly cancel can be off by a larger one. A member with unlike atoms of an element gives the sort that its note names. Unless the quantity names an element, that atom can be of another element from one member to the next, as the one that binds comes first. Outside metals each face has its own zero, its vacuum level, so a change of binding energy between faces includes that of their potentials, and spectra wouldn't show it as it stands. Members can differ in their site and coverage, and their own records have the known errors."], "members": [{"member": "HCl", "note": "2p3/2 of surface Si bonded to 3 N, and to Cl of the species; its sort is unchecked against measurements", "r²SCAN": 0.51, "HSE06": 0.6, "PBEsol": 0.49}, {"member": "HBr", "note": "2p3/2 of surface Si bonded to 3 N, and to Br of the species; its sort is unchecked against measurements", "r²SCAN": 0.37, "HSE06": 0.46, "PBEsol": 0.36}], "agreement": {"margin": 0.1, "all methods": {"on_each_member's_sign": {"agree": 2, "disagree": 0}, "on_each_pair's_order": {"agree": 1, "disagree": 0}}, "HSE06 against r²SCAN": {"on_each_member's_sign": {"agree": 2, "disagree": 0}, "on_each_pair's_order": {"agree": 1, "disagree": 0}, "mean_difference": 0.09, "mean_absolute_difference_as_percent_of_the_mean_size": 20.5, "mean_absolute_difference_in_changes_between_members_as_percent_of_their_mean_size": 0.0}, "PBEsol against r²SCAN": {"on_each_member's_sign": {"agree": 2, "disagree": 0}, "on_each_pair's_order": {"agree": 1, "disagree": 0}, "mean_difference": -0.015, "mean_absolute_difference_as_percent_of_the_mean_size": 3.4, "mean_absolute_difference_in_changes_between_members_as_percent_of_their_mean_size": 7.1}}}]}